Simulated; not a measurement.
{"formula": "PbCd2O4", "space_group": "Pbam", "property": "orbital make-up of the electronic states", "method": {"name": "r²SCAN, with Löwdin's projections of the states", "program": "our DFT code", "known_error": "In our tests on 61 crystals, our DFT code and VASP agreed within 0.05 eV on a centre and 1 point on a share nine times in ten, but another choice of orbitals often changes a share by 10 to 60% of itself, and typically moves a centre by 0.1 eV, or by 0.3 for an early metal's d and 0.7 for a metal's p."}, "notes": ["Our DFT code projects the states on free atoms' orbitals, made orthogonal by Löwdin's method, and our own script averages over energy, so counts and shares are approximate.", "A shell's centre is the mean energy of the middle 80% of its filled states, over all its element's atoms, and its marks are the means around their 10% and 90% points. Its count includes its share of the bonds, so a formally empty shell has one too.", "What a shell has below the lowest energy that is counted, as in the 2s bands of N, O and F, is left out, so its count can be short.", "In our tests against measurement (in arXiv:1505.05245 and arXiv:2007.11150), r²SCAN put the d states of Zn and Cd 1.6 to 3.2 eV too high.", "Energies are from the valence-band top, and states are counted down to −12 eV, or −17 for Pb 6s and Cd 4d. A shell may have gaps between its marks, so its centre is a mean and needn't be a level. Weight in a distant band can pull a mark far out, and the centre too.", "The shares of the highest filled and the lowest empty state are means over any states that are degenerate with them. Those within 0.3 eV can differ, since a flatter band nearby can outweigh that state.", "These states are calculated without spin–orbit coupling, which would split Pb 6p.", "The remaining notes are on the crystal's structure and ground state.", "The gap of an oxide of Zn, Cd, In or tetravalent Sn in r²SCAN is often half the real one."], "caution": "Some of these results are doubtful; see the notes after them.", "structure": {"cell": {"a": 5.69, "b": 9.955, "c": 3.314}, "sites": [["Pb", "2a", 0, 0, 0], ["Cd", "4h", 0.0641, 0.3228, 0.5], ["O", "4g", 0.1395, 0.7988, 0], ["O", "4h", 0.2477, 0.038, 0.5]], "relaxed_in": "r²SCAN", "starting_structure": "a calculated one from the Materials Project"}, "values": {"filled_shells": {"Pb 6s": {"electrons_per_atom": 0.9, "centre_eV": -6.78, "lower_mark_eV": -7.6, "upper_mark_eV": -5.5}, "Pb 6p": {"electrons_per_atom": 0.9, "centre_eV": -3.12, "lower_mark_eV": -5.4, "upper_mark_eV": -1.8}, "Cd 4d": {"electrons_per_atom": 9.9, "centre_eV": -6.43, "lower_mark_eV": -6.9, "upper_mark_eV": -5.1}, "O 2p": {"electrons_per_atom": 5.1, "centre_eV": -1.97, "lower_mark_eV": -5.3, "upper_mark_eV": -0.4}}, "shares_within_0.3_eV_of_the_valence_band_top_percent": {"O 2p": 90, "Cd 4d": 8, "the rest": 2}, "shares_within_0.3_eV_of_the_conduction_band_bottom_percent": {"O 2p": 23, "Pb 6s": 14, "the rest": 61}, "shares_of_the_highest_filled_state_percent": {"O 2p": 89, "Cd 4d": 10, "the rest": 1}, "shares_of_the_lowest_empty_state_percent": {"O 2p": 15, "Pb 6s": 15, "the rest": 70}}, "ground_state": {"method": "r²SCAN", "program": "our DFT code", "energy_above_hull_meV_per_atom": 0, "magnetic_order": "none"}, "notes_on_the_results": {"notes": ["At the conduction-band bottom the band is so light that few k-points lie near it, so the shares within 0.3 eV of it may be off by 10 points.", "The rest of the states lies in shells that aren't named, such as most elements' outer s, or in no orbital, as between the atoms. At the conduction-band bottom it is so large that the named shells are a poor description. Most metals' empty p shells aren't projected on, so their neighbours' counts and shares take in part of that weight."]}, "run_times": {"this_property": ["Our DFT code, r²SCAN single point with density of states (14 atoms, 135 k-points, 1,020-point k-mesh for the density of states): 41 s on 16 vCPUs (Intel Xeon)."]}}